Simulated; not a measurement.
{"material": "rock-salt SrO with 8 Ba for Sr in 16 formula units, with its cations in a quasi-random order, stress-free", "wanted": "its energy against competing phases", "series": ["rock-salt MO with 8 Ba for M in 16 formula units, with its cations in a quasi-random order, stress-free: M changes", "rock-salt SrO with 8 M for Sr in 16 formula units, with its cations in a quasi-random order, stress-free: M changes", "rock-salt SrO with n times 1 Ba for Sr, with its cations in a quasi-random order, stress-free: the share changes"], "method": "Plane-wave PAW DFT in VASP 6.6.1 (a patched build, r10), at 0 K and without spin, in a neutral periodic cell, Sr₈Ba₈O₁₆. It has a cutoff of 600 eV, mostly the GW potentials, a correction for Pulay stress, and 16 k-points, moved a quarter of a step off Γ. Its cations' order is the one in that cell whose pair correlations are nearest to a random alloy's. The learned potential PET-MAD searched for distortions from 34 shaken starts, and PBEsol relaxed its lowest minimum. As the cell repeats, its added Ba atoms form an endless network of sites under 4 Å apart. Each functional relaxed the atoms and the lattice itself, and went on downhill wherever a vibration at Γ was unstable, alone or with a strain, whose stiffness was taken from the learned potential. So only distortions with this cell's period were tried. Each other phase has its own search and relaxations, in a cell and on a k-mesh of its own. HSE06's energies are for the r²SCAN+rVV10 structures, as PBEsol's on a fine k-mesh plus the hybrid's change from it on a coarse one.", "definitions": "A formula unit is that of the undoped host, SrO, with its share of any added or missing atoms. Energies have no zero-point or thermal part, and no surfaces. A cell's framework is the bonds of the cations on Sr's sites, up to 1.3 times each one's mean length. The cell counts as its phase while it keeps most of the ideal framework's bonds, gains few others, and keeps roughly its shape, so it may be tilted, distorted, or rebuilt around a dopant. Coordinations are Hoppe's effective ones. Other compounds of these elements, which weren't tried, may lie lower.", "known_errors": ["Against measurements, where the first method is judged by marks that were set beforehand.", "Whether (Be,Mg)O films grow as rock salt or as wurtzite, in r²SCAN+rVV10, PBEsol, the LDA and HSE06: it's right in 2, 2, 2 and 2 of 2 (mark 100%). That passes.", "No energy of splitting has a check against measurements.", "In four cases, finer k-meshes moved these energies by up to 1.5 meV per formula unit (6% of that difference), and HSE06's by up to 4 meV (1% of that one).", "A doped cell is one arrangement, and not an average over them. So the arrangement, and the cell's shape, can decide the sign of a change, and of a trend with the share.", "The learned potential slightly favours polar forms. Of the first 135 cells that were searched again from another seed, two ended lower, by 1 and 4 meV per formula unit. "], "a_formula_unit_could_split_into": {"rock-salt SrO": 0.5, "rock-salt BaO": 0.5}, "its energy over the compounds into which it could split, in meV per formula unit": {"r²SCAN+rVV10": 60.5, "PBEsol": 52.8, "LDA": 57.5, "HSE06": 57.2, "methods_agree_on_the_sign": "yes"}, "each_phase_in_r²SCAN+rVV10": {"rock-salt": {"space_group": "P1", "a_b_c_A": [5.34, 5.339, 5.34], "volume_per_formula_unit_A3": 38.06, "mean_bond_A_and_coordination": {"Ba": [2.709, 5.9], "Sr": [2.624, 5.9]}, "framework's_bonds": {"ideal": 96, "lost": 0, "new": 0}, "largest_shift_from_an_ideal_site_A": 0.15, "HSE06_gap_eV": 3.67}, "rock-salt SrO": {"space_group": "Fm-3m", "a_b_c_A": [5.142, 5.142, 5.142], "volume_per_formula_unit_A3": 33.99, "mean_bond_A_and_coordination": {"Sr": [2.571, 6.0]}, "framework's_bonds": {"ideal": 48, "lost": 0, "new": 0}, "largest_shift_from_an_ideal_site_A": 0.0, "HSE06_gap_eV": 4.81}, "rock-salt BaO": {"space_group": "Fm-3m", "a_b_c_A": [5.521, 5.521, 5.521], "volume_per_formula_unit_A3": 42.08, "mean_bond_A_and_coordination": {"Ba": [2.761, 6.0]}, "framework's_bonds": {"ideal": 48, "lost": 0, "new": 0}, "largest_shift_from_an_ideal_site_A": 0.0, "HSE06_gap_eV": 3.31}}, "run_times": ["a search with the learned potential PET-MAD, 3 runs (16 to 32 atoms): 40 to 65 s each on 16 vCPUs (AMD EPYC, Intel Xeon).", "PBEsol relaxation in VASP, 2 runs (32 atoms): 698 to 826 s each on 32 vCPUs (AMD EPYC).", "PBEsol forces on displaced atoms in VASP, 14 runs (32 atoms): 1,608 to 2,882 s each on 32 vCPUs (AMD EPYC, Intel Xeon).", "r²SCAN+rVV10 relaxation in VASP, 2 runs (32 atoms): 1,206 to 1,568 s each on 32 vCPUs (AMD EPYC).", "PBEsol permittivity and Born charges by perturbation theory in VASP, 2 runs (32 atoms): 2,410 to 5,228 s each on 32 vCPUs (AMD EPYC).", "r²SCAN+rVV10 forces on displaced atoms in VASP, 15 runs (32 atoms): 1,004 to 1,893 s each on 32 vCPUs (AMD EPYC).", "r²SCAN+rVV10 relaxation under constant forces in VASP, 2 runs (32 atoms): 2,453 to 2,919 s each on 32 vCPUs (AMD EPYC).", "r²SCAN+rVV10 levels on a fine mesh in VASP (32 atoms): 813 s on 32 vCPUs (AMD EPYC).", "PBEsol relaxation under constant forces in VASP, 2 runs (32 atoms): 688 to 908 s each on 32 vCPUs (AMD EPYC).", "PBEsol levels on a fine mesh in VASP, 2 runs (32 atoms): 416 to 478 s each on 32 vCPUs (AMD EPYC).", "LDA relaxation in VASP (32 atoms): 395 s on 32 vCPUs (AMD EPYC).", "LDA forces on displaced atoms in VASP, 4 runs (32 atoms): 1,302 to 1,813 s each on 32 vCPUs (AMD EPYC, Intel Xeon).", "LDA permittivity and Born charges by perturbation theory in VASP (32 atoms): 2,215 s on 32 vCPUs (AMD EPYC).", "LDA relaxation under constant forces in VASP, 2 runs (32 atoms): 772 to 1,010 s each on 32 vCPUs (AMD EPYC, Intel Xeon).", "LDA levels on a fine mesh in VASP (32 atoms): 498 s on 32 vCPUs (AMD EPYC).", "HSE06 single point in VASP, 3 runs (16 to 32 atoms): 338 to 2,659 s each on 32 vCPUs (AMD EPYC, Intel Xeon).", "dielectric-dependent hybrid single point in VASP (32 atoms): 2,988 s on 32 vCPUs (AMD EPYC).", "PBEsol relaxation in VASP, 4 runs (16 atoms): 122 to 214 s each on 16 vCPUs (AMD EPYC).", "PBEsol forces on displaced atoms in VASP, 2 runs (16 atoms): 356 to 486 s each on 16 vCPUs (AMD EPYC).", "r²SCAN+rVV10 relaxation in VASP, 2 runs (16 atoms): 925 to 1,218 s each on 16 vCPUs (AMD EPYC).", "PBEsol permittivity and Born charges by perturbation theory in VASP, 2 runs (16 atoms): 752 to 1,070 s each on 16 vCPUs (AMD EPYC).", "r²SCAN+rVV10 forces on displaced atoms in VASP, 3 runs (16 atoms): 663 to 1,448 s each on 16 vCPUs (AMD EPYC).", "LDA relaxation in VASP, 2 runs (16 atoms): 287 to 299 s each on 16 vCPUs (AMD EPYC).", "LDA forces on displaced atoms in VASP, 2 runs (16 atoms): 158 to 439 s each on 16 vCPUs (AMD EPYC, Intel Xeon).", "PBEsol levels on a fine mesh in VASP, 2 runs (16 atoms): 141 to 188 s each on 16 vCPUs (AMD EPYC, Intel Xeon)."]}